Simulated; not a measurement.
{"formula": "LaNi9Si2", "space_group": "I4_1/amd", "property": "plasma frequency and Fermi velocity", "method": {"name": "r²SCAN", "program": "The DFT code and BoltzTraP2 26.3.1", "known_error": "In our tests on 28 metals, its plasma frequencies missed the measured ones by 13% in the median and were mostly too high, most of all in the magnets Fe and FeSn, at 1.7 and 2.6 times the measured."}, "notes": ["BoltzTraP2 interpolated the bands from 468 irreducible k-points. The sums over the Fermi surface are at 300 K, without spin–orbit coupling. The plasma frequency is Drude's, unscreened. All electrons are taken to have one mean free path λ, which isn't calculated. Correlations that make electrons heavier are left out."], "values": {"plasma_frequency_eV": 2.7, "rms_fermi_velocity_1e5_m_per_s": 2.58, "resistivity_times_mean_free_path_1e-16_ohm_m2": 19.4, "lowest_plasma_frequency_eV": 2.14, "highest_plasma_frequency_eV": 3.58, "resistivity_times_mean_free_path_along_best_axis_1e-16_ohm_m2": 12.3, "resistivity_times_mean_free_path_along_worst_axis_1e-16_ohm_m2": 27.4}, "structure": {"origin_choice": 2, "cell": {"a": 9.772, "c": 6.185}, "sites": [["La", "4a", 0, 0.75, 0.125], ["Ni", "4b", 0, 0.25, 0.375], ["Ni", "32i", 0.1254, 0.0462, 0.1901], ["Si", "8d", 0, 0, 0.5]], "relaxed_in": "r²SCAN", "starting_structure": "a calculated one from the Materials Project"}, "ground_state": {"method": "r²SCAN", "program": "dft", "energy_above_hull_meV_per_atom": 0, "magnetic_order": "none"}, "notes_on_the_results": {"notes": ["The plasma frequency is 2.14 eV in the ab plane and 3.58 along c, with a root mean square of 2.70. On their own k-mesh, these sums have 0.52 states per eV and atom at the Fermi level.", "The resistivity times λ is 27.4 × 10⁻¹⁶ Ω m² in the ab plane and 12.3 along c, with a harmonic mean of 19.4."]}, "run_times": {"this_property": ["r²SCAN single point with band energies, 8 runs (24 atoms, 160 k-points): from 17 s (bands at 36 k-points) to 67 s (bands at 320 k-points) on 16 vCPUs (AMD EPYC), summing to 6.4 min.", "BoltzTraP2, band interpolation and Boltzmann transport, 4 runs (24 atoms, 16 bands): from 6 s (195 irreducible k-points) to 9 s (84 irreducible k-points) on 4 vCPUs (Intel Xeon), summing to 30 s.", "Together these used 1.7 vCPU-hours."]}}